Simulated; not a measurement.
{"formula": "Na9Sn4", "space_group": "P6_3/mmc", "property": "band gap", "method": {"name": "HSE06, without phonons or spin–orbit coupling", "program": "dft", "known_error": "In our tests HSE06 closed several narrow gaps, of up to 0.3 eV, and an optical one of 0.75 eV. A zero can also be false where the real crystal has a lower symmetry."}, "values": {"band_gap_eV": 0.0, "band_gap_with_spin_orbit_eV": null}, "structure": {"cell": {"a": 5.392, "c": 28.832}, "sites": [["Na", "2c", "1/3", "2/3", 0.25], ["Na", "4e", 0, 0, 0.1799], ["Na", "4f", "1/3", "2/3", 0.0179], ["Na", "4f", "1/3", "2/3", 0.1337], ["Na", "4f", "1/3", "2/3", 0.5927], ["Sn", "4e", 0, 0, 0.0513], ["Sn", "4f", "1/3", "2/3", 0.7013]], "relaxed_in": "r²SCAN", "starting_structure": "a calculated one from the Materials Project"}, "ground_state": {"method": "r²SCAN", "program": "dft", "energy_above_hull_meV_per_atom": 0, "band_gap_eV": 0.0, "band_gap_with_spin_orbit_eV": 0.0, "magnetic_order": "none"}, "notes_on_the_results": {"notes": ["HSE06 with spin–orbit coupling wasn't run, since so plain a metal would have no gap with it either."]}, "run_times": {"this_property": ["HSE06 single point with band energies (26 atoms, 25 k-points, bands at 5 k-points): 48 s on 32 vCPUs (AMD EPYC)."]}}